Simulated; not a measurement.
{"formula": "Ba3PdAu3", "space_group": "Imm2", "property": "Bader charges", "method": {"name": "r²SCAN, with Bader's analysis of the density", "program": "our DFT code", "known_error": "In our tests on over 100 crystals, our DFT code's and VASP's mean charges of an element differed by 0.01 e in the median, and by about 0.3 e at most, in perchlorates, where our DFT code's match a calculation with all the electrons."}, "notes": ["Sites are numbered by element in the order of the structure's list, and are given only where an element's atoms differ by 0.05 e or more.", "A Bader charge is not an oxidation state: in a salt it's usually smaller, and in an alloy it also counts how the atoms share the space.", "Our own script averages the atoms' charges, and gives any maximum of the density on a bond between two like atoms of a non-metal or metalloid to those atoms.", "Electrons between the atoms, as in an electride, count as an atom's unless the density has a maximum there.", "The values leave out spin–orbit coupling."], "structure": {"cell": {"a": 4.405, "b": 4.744, "c": 20.732}, "sites": [["Ba", "2a", 0, 0, 0], ["Ba", "2a", 0, 0, 0.3633], ["Ba", "2b", 0, 0.5, 0.1759], ["Pd", "2b", 0, 0.5, 0.6113], ["Au", "2a", 0, 0, 0.5373], ["Au", "2a", 0, 0, 0.8266], ["Au", "2b", 0, 0.5, 0.7418]], "relaxed_in": "r²SCAN", "starting_structure": "a calculated one from the Alexandria database"}, "values": {"mean_charges_e": {"Ba": 1.26, "Pd": -0.75, "Au": -1.01}, "charges_of_unlike_sites_e": {"Ba1": 1.2, "Ba2": 1.24, "Ba3": 1.36, "Au1": -1.13, "Au2": -1.08, "Au3": -0.83}, "mean_basin_volumes_Å3": {"Ba": 28.9, "Pd": 26.8, "Au": 34.4}}, "ground_state": {"method": "r²SCAN", "program": "our DFT code", "energy_above_hull_meV_per_atom": 12, "magnetic_order": "none"}, "run_times": {"this_property": ["Our DFT code, r²SCAN single point with Bader charges (7 atoms, 432 k-points): 51 s on 4 vCPUs (AMD EPYC)."]}}